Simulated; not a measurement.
{"formula": "Ti", "space_group": "P6_3/mmc", "property": "relaxed structure and ground state", "method": {"name": "r²SCANh", "program": "dft", "in_general": "The crystal is relaxed with density functional theory in a plane-wave PAW code, using r²SCANh, a hybrid of r²SCAN with a tenth of exact exchange, with spin. DFT starts from a learned potential's guess (PET-MAD or PET-OMat) where that lies near the starting structure, and from the starting structure too where the guess goes far. A few collinear magnetic orders are tried wherever a moment survives, and the relaxation keeps the starting symmetry unless such an order lowers it. All this is at 0 K, for perfectly ordered crystals, without zero-point energy, spin–orbit coupling, a Hubbard U or long-range dispersion forces. Here r²SCAN relaxes each crystal first and searches its magnetic orders. r²SCANh then relaxes it again on a coarser k-mesh, and its energy is corrected to the usual mesh by the change that r²SCAN shows between the two. That leaves an error of about 2 meV per atom in an insulator, and up to 20 in a metal. Where both functionals give a crystal no moments and a gap of over 0.15 eV, and r²SCAN shows that the coarser mesh displaces its structure, that is corrected in the same way."}, "notes": ["r²SCANh began from r²SCAN's result, and ran on a coarser k-mesh. Its energy is corrected to the usual mesh by the change that r²SCAN shows between the two, which in a metal leaves it uncertain by 5 to 20 meV per atom."], "structure": {"cell": {"a": 2.93, "c": 4.637}, "sites": [["Ti", "2c", "1/3", "2/3", 0.25]], "relaxed_in": "r²SCANh", "starting_structure": "a measured one from the Crystallography Open Database", "before_relaxation": {"space_group": "P6_3/mmc", "cell": {"a": 2.95, "c": 4.686}, "sites": [["Ti", "2c", "1/3", "2/3", 0.25]]}}, "values": {"volume_Å3_per_atom": 17.23, "density_g_per_cm3": 4.61, "formation_energy_eV_per_atom": 0.041, "band_gap_eV": 0.0, "magnetic_order": "none"}, "measured": ["Measured at an unlisted temperature: a = 2.950 Å and c = 4.686 Å (Acta Geologica Sinica 87, 1275, 2013; COD 9017383). The relaxed volume is 2.4% smaller."], "notes_on_the_results": {"notes": ["Relaxed Ti: space group P6_3/mmc, 2 atoms in the primitive cell, 17.23 Å³ per atom, 4.61 g/cm³", "Neighbours: Ti has 12 Ti (6 at 2.87 and 6 at 2.93 Å) [anticuboctahedron].", "Formation energy: 0.041 eV per atom, from ω-Ti (space group P6/mmm, ferrimagnetic in the lowest state that our search found in r²SCANh, unlike the real metal; r²SCANh puts this form 41 meV per atom lower than hcp Ti).", "Magnetism: no moments. No lower state with moments came from a search in r²SCAN, or from a start with high spins in r²SCANh.", "r²SCAN had relaxed the crystal to 17.30 Å³ per atom.", "Band gap (r²SCANh): none, so it is a metal."]}, "run_times": {"this_calculation": ["r²SCAN single point, 5 runs (2 atoms): from 3 s (1,764 k-points, light settings) to 8 s (7,406 k-points) on 4 vCPUs (Intel Xeon), summing to 26 s.", "r²SCAN relaxation, 2 runs (2 atoms): 5 s (3,179 k-points, 6 steps) and 10 s (7,406 k-points, 4 steps) on 4 vCPUs (Intel Xeon).", "r²SCANh single point, 3 runs (2 atoms, 1,521 k-points): from 45 s to 2.8 min (spin-polarised) on 16 vCPUs, summing to 4.3 min.", "r²SCANh relaxation (2 atoms, 1,521 k-points, 4 steps): 3.2 min on 16 vCPUs (Intel Xeon).", "Together these used 2.0 vCPU-hours."]}}